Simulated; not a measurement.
{"material": "amorphous SiO₂/largely crystalline HfO₂ with an oxide layer of 75% Sr and 25% Mo", "family": "dipole layers between amorphous silica and largely crystalline hafnia", "design": {"dopant": "Sr", "codopant": "Mo", "share": 25}, "added_cations_1e14_per_cm2": {"Mo": 1.81, "Sr": 5.44}, "method": "Learned potentials made this structure. NEP89 quenched the two films, and PET-MAD relaxed them, and then, with every mass set to 25 u, melted the middle of the stack at 5000 K, held it at 3200 K for 4.5 ps, cooled it to 1400 K in 9 ps and then to 100 K, and relaxed it. r²SCAN at 500 eV (PAW, Γ point, dipole correction) then relaxed it for up to 12 steps, towards 0.12 eV/Å. Atoms tagged 0 stayed where the potentials put them, and those tagged 2 moved as one body. The undoped stacks' and crystalline oxides' values were calculated beforehand in the DFT code, with the same PAW files. A threshold shift is the vacuum step of a blank, which is the same stack with a layer of HfO₂, less this stack's.", "check_against_measurements": "This method missed its check: for six elements, differences between mean shifts were 0.32 V off, where 0.25 was allowed and predicting no change gives 0.44. That supports a large change's direction, and not its size. The other quantities are unchecked. No measured shift was compared for Mo. Measured with Sr alone, in other stacks: the most negative of five caps of unknown dose (Kirsch et al., Applied Physics Letters, 2008), whose shifts were 0.25 to 0.6 V in size (Sivasubramani et al., VLSI Symposium 2007).", "limits": "There is no silicon channel, gate metal or fixed charge, and the layer was put at the interface by hand. The potentials have no explicit long-range electrostatics. PET-MAD's energies favour large dipoles more than r²SCAN's do, so it probably exaggerates differences between layers. The slab's free faces can set its gap. The melt's height is fixed by an assumed volume for each oxide, which the added thickness mostly repeats.", "note": "This is one small glass. Its step scatters from glass to glass by 0.6 to 1.2 V, depending on the layer, so only the mean of many is a prediction. A state's shares are as the DFT code divides it among the atoms, and another division would give other shares.", "zero_of_the_shifts": "The blank only adds HfO₂ to HfO₂, which should shift nothing, yet its vacuum step lies 0.26 ± 0.05 V from that of the stack with no layer, for an unknown cause. So the zero of these shifts is unsure by about that much, and those from the blank were mostly more negative than the measured ones.", "threshold_shift_of_all_cells_V": {"mean": -0.851, "standard_error": 0.081, "cells": 127, "mean_from_the_stack_with_no_layer": -0.588}, "r2SCAN": {"vacuum_step_hafnia_less_silica_eV": -0.381, "slab_gap_eV": 1.878, "highest_filled_state_shares": {"O": 0.96, "Si": 0.0, "Hf": 0.04, "Sr": 0.0, "Mo": 0.0}, "lowest_empty_state_shares": {"O": 0.41, "Si": 0.0, "Hf": 0.0, "Sr": 0.01, "Mo": 0.57}, "threshold_shift_V": -0.535, "largest_force_left_eV_per_angstrom": 0.434, "dopants": {"Mo": {"effective_coordination_number": 3.85, "oxygen_bond_angstrom": 1.769, "share_of_its_oxygens_on_Si": 0.12, "share_of_its_oxygens_on_Hf": 0.38}, "Sr": {"effective_coordination_number": 5.49, "oxygen_bond_angstrom": 2.562, "share_of_its_oxygens_on_Si": 0.6, "share_of_its_oxygens_on_Hf": 0.44}}, "Si_O_Si_bridges": 42, "oxygens_on_one_Si": 12, "O_O_bonds": 0}, "structure_from_the_learned_potentials": {"cell_angstrom": [10.5, 10.5, 30.0], "elements": "O O O O O O O O O O Si O O Si O Si O Si Si Si O O Si O Si Si O O O O O O O O O Si Si Si Si O O O O Si Si Si Si O O O O O O Si O Si Si Si O Si Si O O O Si O O O O O O O O O Hf O O Hf O O O O Hf Hf O Hf Hf O O O O O O O Hf Hf Hf O O O Hf O O O O Hf O O O O O Hf Hf O O O O Hf O O O Hf Hf O O Hf Hf O O O Hf O Hf O O Hf Hf O Hf O Hf O O O O O Sr O Sr Sr Mo O O Sr O O O Mo O O Sr O O Sr", "tags": "11111101011001100110110011000111111010000000110010101101010001010100000021221212222211112112111112211221111222121222221121212211222221111121221111111111111111111111", "positions_angstrom": [[2.791, 4.905, 13.645], [1.474, 5.94, 15.769], [8.796, 9.927, 10.797], [0.846, 10.425, 10.926], [9.962, 3.825, 10.642], [8.448, 6.151, 14.006], [4.453, 9.65, 7.004], [3.291, 2.228, 13.69], [8.537, 1.467, 6.555], [9.316, 6.367, 11.401], [1.265, 5.283, 14.266], [7.376, 3.233, 5.242], [0.946, 4.693, 7.244], [3.458, 1.479, 15.172], [5.66, 0.276, 10.881], [6.876, 3.673, 9.166], [5.668, 2.308, 6.767], [5.643, 9.341, 11.611], [1.114, 3.761, 10.488], [7.638, 4.477, 6.283], [6.87, 4.571, 10.54], [7.011, 2.104, 9.585], [7.037, 1.801, 6.028], [3.736, 7.984, 9.063], [3.167, 3.547, 12.782], [10.146, 10.227, 9.887], [4.227, 7.091, 6.656], [0.634, 2.072, 6.836], [2.06, 8.692, 7.137], [9.397, 8.436, 12.94], [4.586, 6.132, 10.867], [1.175, 5.437, 10.338], [6.94, 9.3, 12.634], [8.318, 3.42, 14.777], [0.607, 6.496, 13.317], [10.15, 5.696, 7.268], [0.976, 7.153, 16.845], [1.544, 3.213, 7.573], [5.978, 0.838, 9.414], [6.539, 0.26, 5.65], [0.088, 8.867, 8.97], [5.784, 6.479, 8.633], [7.687, 3.846, 7.781], [4.573, 2.698, 7.893], [5.526, 4.923, 11.441], [5.03, 7.247, 9.786], [0.469, 8.68, 7.388], [9.09, 5.178, 6.143], [6.048, 8.288, 10.426], [5.279, 3.87, 8.808], [4.308, 8.862, 12.313], [10.352, 9.984, 6.612], [1.889, 3.206, 11.785], [8.544, 9.751, 12.407], [9.738, 0.863, 8.742], [9.507, 6.806, 12.99], [5.798, 6.813, 7.026], [9.99, 5.45, 10.283], [4.536, 1.378, 8.849], [9.944, 0.983, 7.142], [3.575, 8.362, 7.474], [1.727, 8.472, 16.35], [6.461, 5.6, 6.196], [4.465, 3.756, 11.824], [6.073, 9.755, 6.867], [3.6, 2.643, 16.337], [9.519, 5.755, 8.761], [6.605, 8.215, 6.715], [3.15, 3.108, 7.232], [6.627, 10.364, 8.283], [1.504, 2.949, 9.161], [10.481, 7.232, 6.871], [4.715, 1.385, 22.94], [1.964, 0.82, 15.305], [1.213, 8.106, 24.33], [1.21, 9.36, 22.747], [6.467, 3.061, 20.453], [6.462, 5.522, 23.23], [9.81, 10.483, 16.332], [1.215, 6.635, 22.942], [6.461, 4.147, 24.7], [8.209, 9.362, 22.747], [9.962, 5.523, 23.23], [4.715, 2.854, 24.332], [5.074, 8.204, 18.667], [8.86, 9.126, 17.49], [1.258, 10.295, 16.983], [6.324, 8.17, 20.888], [8.212, 6.638, 22.94], [5.822, 3.008, 14.172], [3.73, 2.985, 19.426], [1.216, 4.109, 22.75], [3.28, 10.345, 17.586], [6.84, 0.165, 21.14], [6.47, 6.788, 19.431], [1.127, 9.469, 20.536], [4.138, 1.657, 18.087], [2.964, 1.707, 24.757], [2.962, 4.148, 24.708], [1.303, 1.403, 18.536], [8.201, 4.342, 20.589], [9.958, 1.708, 24.757], [2.965, 6.958, 24.758], [6.486, 5.5, 21.104], [8.222, 10.471, 18.913], [4.915, 9.175, 16.925], [8.142, 7.928, 19.028], [6.462, 9.398, 24.705], [8.213, 1.39, 22.931], [4.713, 6.637, 22.938], [2.913, 10.475, 21.084], [9.96, 0.272, 23.231], [4.648, 4.307, 20.539], [6.461, 6.956, 24.757], [9.963, 6.958, 24.756], [4.719, 9.361, 22.745], [4.71, 4.11, 22.749], [2.962, 0.272, 23.23], [1.425, 6.495, 18.262], [6.984, 9.233, 16.45], [1.212, 1.385, 22.947], [4.439, 9.168, 20.54], [4.714, 8.106, 24.33], [2.676, 8.028, 20.358], [2.963, 9.399, 24.699], [8.213, 2.856, 24.326], [6.86, 1.349, 19.507], [9.062, 2.584, 19.773], [8.213, 4.114, 22.744], [6.467, 1.705, 24.754], [8.212, 8.107, 24.331], [9.961, 4.15, 24.701], [6.465, 0.27, 23.229], [2.957, 5.381, 21.081], [9.906, 10.446, 21.119], [1.243, 6.284, 20.302], [8.254, 9.231, 20.666], [9.858, 7.383, 16.744], [1.213, 2.858, 24.334], [4.552, 7.613, 15.923], [2.964, 5.52, 23.234], [9.958, 9.399, 24.702], [0.016, 7.823, 20.722], [9.938, 5.315, 21.062], [10.045, 3.105, 17.203], [8.77, 0.509, 13.337], [3.83, 5.377, 16.86], [7.871, 5.276, 18.873], [0.32, 1.72, 13.683], [8.911, 5.169, 16.657], [0.128, 2.731, 18.785], [0.322, 9.408, 18.575], [6.188, 5.423, 12.843], [2.07, 8.432, 11.418], [4.964, 5.474, 18.951], [0.396, 3.99, 14.319], [6.103, 1.865, 17.67], [6.904, 4.332, 14.302], [4.691, 0.413, 15.377], [6.413, 5.264, 15.718], [7.216, 1.048, 15.376], [0.979, 4.124, 19.338], [5.069, 0.308, 19.391], [6.234, 7.589, 14.288]]}, "structure_after_r2SCAN": {"cell_angstrom": [10.5, 10.5, 30.0], "elements": "O O O O O O O O O O Si O O Si O Si O Si Si Si O O Si O Si Si O O O O O O O O O Si Si Si Si O O O O Si Si Si Si O O O O O O Si O Si Si Si O Si Si O O O Si O O O O O O O O O Hf O O Hf O O O O Hf Hf O Hf Hf O O O O O O O Hf Hf Hf O O O Hf O O O O Hf O O O O O Hf Hf O O O O Hf O O O Hf Hf O O Hf Hf O O O Hf O Hf O O Hf Hf O Hf O Hf O O O O O Sr O Sr Sr Mo O O Sr O O O Mo O O Sr O O Sr", "tags": "11111101011001100110110011000111111010000000110010101101010001010100000021221212222211112112111112211221111222121222221121212211222221111121221111111111111111111111", "positions_angstrom": [[2.967, 4.935, 13.438], [1.79, 6.014, 15.547], [8.841, 9.918, 10.722], [0.875, 10.456, 10.946], [9.987, 3.878, 10.682], [8.664, 6.217, 13.916], [4.453, 9.65, 7.004], [3.571, 2.25, 13.466], [8.537, 1.467, 6.555], [9.429, 6.467, 11.348], [1.496, 5.439, 14.037], [7.376, 3.233, 5.242], [0.946, 4.693, 7.244], [3.664, 1.431, 14.873], [5.656, 0.292, 10.884], [6.876, 3.673, 9.166], [5.668, 2.308, 6.767], [5.727, 9.374, 11.635], [1.128, 3.765, 10.477], [7.638, 4.477, 6.283], [6.966, 4.623, 10.479], [7.003, 2.109, 9.594], [7.037, 1.801, 6.028], [3.736, 7.984, 9.063], [3.313, 3.558, 12.596], [10.221, 10.216, 9.872], [4.227, 7.091, 6.656], [0.634, 2.072, 6.836], [2.06, 8.692, 7.137], [9.55, 8.55, 12.926], [4.661, 6.158, 10.887], [1.232, 5.41, 10.267], [7.09, 9.384, 12.574], [8.487, 3.394, 14.575], [0.828, 6.722, 13.209], [10.15, 5.696, 7.268], [1.301, 7.304, 16.51], [1.544, 3.213, 7.573], [5.978, 0.838, 9.414], [6.539, 0.26, 5.65], [0.088, 8.867, 8.97], [5.784, 6.479, 8.633], [7.687, 3.846, 7.781], [4.573, 2.698, 7.893], [5.637, 4.973, 11.379], [5.006, 7.275, 9.777], [0.469, 8.68, 7.388], [9.09, 5.178, 6.143], [6.03, 8.308, 10.442], [5.279, 3.87, 8.808], [4.535, 8.898, 12.567], [10.352, 9.984, 6.612], [1.991, 3.209, 11.707], [8.678, 9.83, 12.318], [9.738, 0.863, 8.742], [9.696, 6.916, 12.902], [5.798, 6.813, 7.026], [10.068, 5.495, 10.259], [4.536, 1.378, 8.849], [9.944, 0.983, 7.142], [3.575, 8.362, 7.474], [1.96, 8.588, 15.816], [6.461, 5.6, 6.196], [4.636, 3.75, 11.685], [6.073, 9.755, 6.867], [3.668, 2.504, 16.111], [9.519, 5.755, 8.761], [6.605, 8.215, 6.715], [3.15, 3.108, 7.232], [6.627, 10.364, 8.283], [1.504, 2.949, 9.161], [10.481, 7.232, 6.871], [5.216, 1.518, 22.532], [2.193, 0.706, 14.823], [1.714, 8.239, 23.922], [1.711, 9.493, 22.338], [6.996, 3.144, 20.002], [6.962, 5.654, 22.821], [10.144, 10.629, 15.957], [1.716, 6.768, 22.534], [6.962, 4.28, 24.292], [8.71, 9.495, 22.339], [10.463, 5.656, 22.821], [5.215, 2.987, 23.923], [5.444, 8.163, 18.397], [9.155, 9.238, 17.068], [1.572, 10.354, 16.667], [6.834, 8.256, 20.526], [8.713, 6.77, 22.531], [5.914, 3.159, 14.207], [4.157, 2.995, 19.194], [1.716, 4.242, 22.342], [3.544, 10.284, 17.312], [7.257, 0.292, 20.718], [6.963, 6.846, 19.076], [1.594, 9.606, 20.162], [4.365, 1.653, 17.837], [3.465, 1.84, 24.349], [3.463, 4.281, 24.3], [1.811, 1.447, 18.258], [8.71, 4.426, 20.197], [10.459, 1.841, 24.349], [3.465, 7.091, 24.349], [6.998, 5.581, 20.714], [8.632, 10.637, 18.483], [5.207, 9.203, 16.73], [8.571, 8.081, 18.642], [6.963, 9.531, 24.297], [8.714, 1.523, 22.523], [5.214, 6.77, 22.53], [3.42, 10.599, 20.646], [10.461, 0.405, 22.822], [5.141, 4.364, 20.185], [6.962, 7.089, 24.348], [10.463, 7.091, 24.347], [5.219, 9.494, 22.336], [5.21, 4.242, 22.34], [3.463, 0.405, 22.821], [1.868, 6.765, 17.93], [7.254, 9.291, 16.143], [1.712, 1.518, 22.538], [4.9, 9.201, 20.214], [5.215, 8.239, 23.921], [3.125, 8.127, 20.058], [3.464, 9.532, 24.29], [8.713, 2.989, 23.918], [7.2, 1.411, 19.045], [9.663, 2.752, 19.34], [8.713, 4.247, 22.336], [6.968, 1.838, 24.346], [8.712, 8.24, 23.922], [10.462, 4.283, 24.293], [6.966, 0.402, 22.821], [3.459, 5.489, 20.664], [10.386, 10.59, 20.694], [1.705, 6.428, 19.975], [8.722, 9.379, 20.267], [10.18, 7.484, 16.399], [1.713, 2.991, 23.926], [4.773, 7.65, 15.742], [3.464, 5.653, 22.826], [10.458, 9.532, 24.294], [0.467, 7.971, 20.36], [10.454, 5.415, 20.644], [10.587, 3.025, 16.694], [8.891, 0.619, 13.205], [4.07, 5.479, 16.73], [8.402, 5.396, 18.498], [0.15, 1.975, 14.077], [9.417, 5.176, 16.264], [0.667, 2.844, 18.336], [0.672, 9.465, 18.179], [6.331, 5.446, 12.782], [2.08, 9.276, 12.839], [5.486, 5.485, 18.593], [0.466, 4.278, 14.122], [6.3, 1.968, 17.289], [7.082, 4.408, 14.223], [4.892, 0.382, 15.07], [6.72, 5.363, 15.646], [7.236, 1.108, 15.034], [1.519, 4.295, 18.738], [5.511, 0.228, 18.878], [6.44, 7.623, 14.128]]}, "run_times": ["melt and quench of 2 cells with the learned potential PET-MAD, 64 runs (164 atoms): 2,013 to 4,847 s each on 4 vCPUs (AMD EPYC, Intel Xeon).", "r²SCAN relaxation, 128 runs (164 atoms): 104 to 1,006 s each on 16 vCPUs (AMD EPYC, Intel Xeon).", "HSE06 single point, 4 runs (164 atoms): 482 to 941 s each on 16 vCPUs (AMD EPYC, Intel Xeon)."]}